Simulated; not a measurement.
{"material": "amorphous B₆₆Al₂₄Ba₁₀ oxide", "nominal_atomic_percent": {"Al": 9.8, "B": 26.94, "Ba": 4.08, "O": 59.18}, "how_its_cells_were_made": "The learned potential PET-MAD-S 1.6 cooled 6 melts of about 100 atoms (starting temperature 2900 to 4000 K) at 80 to 110 K/ps, with its pressure corrected to DFT's, to 45% of their starting temperature, and then to 300 K in a few ps. VASP, in r²SCAN+rVV10 without spin, then relaxed each glass's atoms and volume at 0 K. Springs kept the hot anions from pairing. So fast a quench leaves more disorder than a real glass has, and the composition may really crystallise or unmix.", "caution": "Some of these results are doubtful; see the notes after them.", "cell": "Number 5 of 6. One cell's values scatter about the glass's.", "atoms_in_the_cell": {"Al": 9, "B": 27, "Ba": 4, "O": 58}, "structure": {"method": "A learned potential's quench, last relaxed in r²SCAN+rVV10 by our DFT code.", "cubic_cell_side_angstrom": 10.632, "positions_angstrom": {"Al": [[1.46, 7.46, 1.2], [2.13, 4.01, 6.97], [7.73, 4.97, 3.34], [9.45, 5.3, 0.52], [1.95, 1.78, 3.09], [4.94, 5.24, 2.19], [2.31, 4.72, 3.73], [6.99, 7.63, 1.46], [6.47, 2.31, 4.96]], "B": [[4.78, 3.43, 6.68], [6.81, 9.73, 10.16], [4.52, 2.97, 0.72], [1.94, 8.6, 7.86], [4.11, 5.31, 5.21], [8.48, 8.98, 3.37], [3.84, 7.68, 4.97], [7.3, 10.44, 7.72], [3.45, 4.96, 10.57], [7.96, 4.16, 9.47], [2.42, 6.78, 9.24], [10.58, 9.18, 2.63], [5.95, 1.4, 7.77], [5.12, 0.99, 10.04], [10.57, 5.5, 2.64], [0.53, 2.09, 8.22], [1.89, 8.13, 3.7], [4.49, 0.74, 3.55], [1.3, 1.58, 5.83], [7.15, 6.32, 10.12], [5.18, 9.04, 3.24], [10.5, 1.21, 1.07], [0.36, 4.54, 8.81], [7.87, 10.34, 5.41], [2.01, 0.22, 7.65], [8.62, 2.12, 8.21], [7.52, 6.47, 5.84]], "Ba": [[9.93, 9.41, 9.65], [5.19, 8.13, 8.0], [7.24, 1.47, 1.98], [10.58, 6.91, 6.0]], "O": [[4.02, 5.34, 3.72], [5.07, 4.38, 5.73], [4.39, 6.65, 5.69], [6.6, 5.81, 2.3], [5.92, 0.04, 7.31], [0.35, 8.85, 1.39], [5.55, 10.31, 10.16], [0.63, 8.72, 3.77], [9.32, 4.95, 2.45], [1.02, 1.84, 4.57], [5.41, 10.4, 3.11], [2.95, 5.54, 9.4], [1.83, 7.55, 10.16], [0.9, 1.2, 1.78], [3.67, 3.33, 7.4], [8.27, 6.63, 0.28], [9.44, 9.92, 2.92], [2.61, 7.36, 7.99], [3.7, 5.73, 1.02], [0.64, 8.67, 7.61], [8.32, 3.43, 8.36], [7.31, 3.41, 3.9], [7.31, 7.07, 6.9], [0.36, 6.04, 1.44], [0.88, 5.05, 7.62], [9.46, 1.08, 0.39], [7.45, 9.33, 0.62], [2.28, 3.4, 2.68], [7.43, 9.57, 8.91], [1.03, 2.57, 6.81], [8.4, 3.89, 0.1], [0.7, 5.51, 3.75], [5.22, 1.73, 8.92], [7.87, 9.24, 4.56], [10.34, 5.37, 9.63], [2.74, 9.71, 8.01], [3.67, 3.61, 10.49], [4.59, 8.68, 4.47], [2.65, 4.84, 5.49], [5.25, 3.57, 1.66], [7.5, 1.27, 8.16], [5.53, 8.15, 2.33], [5.02, 1.84, 4.15], [6.11, 7.14, 10.37], [7.15, 5.26, 9.24], [8.3, 7.84, 2.71], [0.61, 3.2, 9.1], [4.73, 1.6, 0.57], [8.07, 5.89, 4.85], [5.83, 2.46, 6.73], [8.17, 9.99, 6.71], [9.82, 1.54, 8.05], [7.57, 0.94, 4.98], [2.45, 7.81, 4.93], [2.47, 7.7, 2.58], [3.2, 0.59, 3.23], [1.39, 0.96, 8.6], [1.91, 0.45, 6.3]]}}, "density": {"method": "The volume that VASP's r²SCAN+rVV10 gave after the learned potential's quench.", "known_error": "It was 4% from the measured density (root mean square) in 45 oxide glasses and dense films.", "g_per_cm3": 2.78}, "thermal_conductivity": {"method": "Calculated by the harmonic theory of Allen and Feldman, in r²SCAN+rVV10 without spin, by our plane-wave PAW DFT code. That relaxed the cell's atoms again at its volume, to 0.003 eV/Å, and found its force constants by perturbation theory, at 500 eV and Γ. They were interpolated to 4×4×4 wavevectors, with the long-ranged forces of the Born charges. A mode's diffusivity sums its couplings to the others by the heat flux, and we gave that sum's delta function a Gaussian's standard deviation of 1.8 meV, which is four spacings of the lower half of the modes. The modes have Bose–Einstein statistics, and the structure is frozen at every temperature. Anharmonicity, the long free paths of sound waves, any electrons' heat and a film's interfaces are left out.", "known_error": "It usually reads low, and it failed its check on films. For about 55 bulk oxide glasses at room temperature, it gave a median 0.8 of the measured value, and 0.65 to 1.1 for eight in ten. About a quarter of those were measured as diffusivities, which we multiplied by our own heat capacities. For 19 oxide and nitride films the median was 0.8 too, but that range was 0.5 to 1.6, and it predicted the changes between one laboratory's films no better than assuming none. In–Zn and In–Ga–Zn oxides read 0.45 to 0.75, and no oxide of Hf or Zr could be checked. Other temperatures are nearly unchecked, and the cold values can be much lower still, as Si₃N₄'s was at 100 K.", "cautions": ["Some of these results are doubtful; see the notes after them."], "at_300_k_w_per_m_k": 0.61, "along_x_y_and_z_at_300_k_w_per_m_k": [0.568, 0.679, 0.583], "by_temperature_w_per_m_k": {"100 K": 0.319, "150 K": 0.421, "200 K": 0.498, "250 K": 0.56, "300 K": 0.61, "400 K": 0.685, "500 K": 0.738, "600 K": 0.776}, "notes_on_the_results": {"cautions": ["In this cell, some interpolated modes away from Γ are imaginary, and are left out."]}}, "dielectric_response": {"method": "Perturbation theory in r²SCAN+rVV10 by our DFT code, on a shifted 2×2×2 mesh, with the ions' part from the harmonic modes at Γ. One soft mode can dominate that part in a cell.", "known_error": "These weren't themselves checked against measurements. In 356 oxide cells both constants were a median 2% above those of a method in VASP, whose static constant erred by about 25% against measured oxides. That one was 1.6 to 1.8 times too high for five of nine films with much La or Zr, and only 0.4 to 0.6 of the four highest measured constants, those of Nb₂O₅, SrTa₂O₆, LaLuO₃ and a bismuth borate.", "electronic_dielectric_constant": 2.46, "static_dielectric_constant": 6.55, "mean_born_charges_e": {"Al": 2.77, "B": 2.13, "Ba": 2.65, "O": -1.61}}, "notes_on_the_results": {"caution": ["In this cell, as last relaxed in r²SCAN+rVV10 by our DFT code, boron has only two neighbours within 2 Å at 2 of 27 sites. The learned potential's fast quench often leaves such atoms, which a real glass needn't have. In r²SCAN+rVV10, cells with them typically have a harmonic mode at 1,800 to 2,100 cm⁻¹, which cells without them lack."]}, "run_times": ["r²SCAN+rVV10 relaxation, perturbation theory with a field and Allen–Feldman sums in our DFT code (98 atoms): 354 s on 16 vCPUs (AMD EPYC)."]}